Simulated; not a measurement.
{"formula": "Ga2O3", "space_group": "C2/m", "property": "a dopant's or impurity's charge states, levels and formation energy", "of": {"defect": "interstitial Li"}, "series": ["Guests between the atoms in Ga2O3 (C2/m)", "Li between the atoms in different crystals"], "results": {"r²SCAN": {"method": {"name": "r²SCAN supercell at one k-point, searched from several starting structures in PBEsol, corrected for its size, and set against HSE06's band edges, with the energies of the states that are stable or nearly so from a larger supercell of 160 atoms", "program": "VASP 6.6.1 for the supercells and the alignment of the band edges, and our DFT code for the host's permittivities, gap in HSE06 and competing phases, with our own scripts for the search, the relaxations and the size correction", "known_error": "As it's run here, against 10 measured levels of interstitials (all in Si or Ge), this method was 0.08 eV off on average, or 7% of the gap (18% at worst), where guessing mid-gap is 27% off. Any that it didn't find in the gap (2) count as at its edge. That passed our mark. The tests of the method as it's run here weren't blind: the calculation, and our rules for which values count, were refined after results on those cases had been seen, though nothing was fitted to them. Formation energies were checked only for 8 interstitial 3d metals in Si, and were 0.43 eV (16%) from measured ones on average, and mostly too low.", "formation_energies": "They are VASP's, all lowered by 0.04 eV, which is our DFT code's difference from it on single points at a charge of +1, each with its own elements. That is because VASP's PAW files here are lighter."}, "values": {"host_band_gap_in_HSE06_eV": 4.2, "stable_charges": [1, 0], "transition_levels": [{"charges": "+1/0", "rests_on": "a hydrogen-like model with r²SCAN's band mass", "above_valence_band_eV": 4.17, "below_conduction_band_eV": 0.03, "kind": "shallow donor"}], "formation_energy_with_fermi_level_at_valence_band_top_eV": {"+1": -3.87, "0": 0.29}, "formation_energy_with_fermi_level_in_mid_gap_eV": -1.78, "growth_for_these_energies": {"chemical_potentials_from_elements_at_0_K_eV": {"Li": 0.0}}}, "bader_charges": {"method": "Bader's partition of r²SCAN's density in our DFT code, on VASP's structures and spins, in units of e. They are usually much smaller than formal charges.", "by_the_cell's_charge": {"+1": {"guest": 0.87, "nearest_neighbours": [{"element": "O", "count": 3, "mean_charge": -1.37, "in_the_perfect_crystal": -1.33}]}}}, "second_code": {"method": "Our DFT code repeated the stable states in r²SCAN as single points on VASP's structures and spins, with its own PAW files and its own energies of the elements. It then searched each for a lower electronic state, with the spin free and the atoms held. The structures, the band edges, any change in a larger supercell and any hydrogen-like estimate are taken from the first calculation, so those aren't checked.", "formation_energy_from_the_elements_in_mid_gap": {"VASP_eV": -1.74, "dft_eV": -1.78, "difference_as_percent": -2.4}, "search_by_charge": {"+1": "It found no state more than 0.05 eV lower."}}}, "HSE06": {"method": {"name": "HSE06 supercell at one k-point, with the atoms relaxed from where r²SCAN left them after a search in PBEsol, and corrected for its size, with r²SCAN's changes of energy in a larger supercell of 160 atoms", "program": "Our DFT code, after the semilocal runs in VASP 6.6.1, with our own scripts for the search, the relaxations and the size correction", "known_error": "As it's run here, against 9 measured levels of interstitials (all in Si or Ge), this method was 0.13 eV off on average, or 12% of the gap (28% at worst), where guessing mid-gap is 26% off. Any that it didn't find in the gap (2) count as at its edge. That missed our pass mark, since it lacked over a fifth of the levels. It gave no value for 1 more. The tests of the method as it's run here weren't blind: the calculation, and our rules for which values count, were refined after results on those cases had been seen, though nothing was fitted to them."}, "values": {"host_band_gap_eV": 4.21, "stable_charges": [1, 0], "transition_levels": [{"charges": "+1/0", "rests_on": "a hydrogen-like model with r²SCAN's band mass", "above_valence_band_eV": 4.17, "below_conduction_band_eV": 0.03, "kind": "shallow donor"}]}}, "DD-RSH-CAM": {"method": {"name": "DD-RSH-CAM supercell at one k-point, with the atoms relaxed from where r²SCAN left them after a search in PBEsol, and corrected for its size, with r²SCAN's changes of energy in a larger supercell of 160 atoms", "program": "Our DFT code, after the semilocal runs in VASP 6.6.1, with our own scripts for the search, the relaxations and the size correction", "known_error": "As it's run here, against 9 measured levels of interstitials (all in Si or Ge), this method was 0.23 eV off on average, or 20% of the gap (54% at worst), and mostly too high, where guessing mid-gap is 26% off. Any that it didn't find in the gap (2) count as at its edge. That missed our pass mark, since it lacked over a fifth of the levels. It gave no value for 1 more. The tests of the method as it's run here weren't blind: the calculation, and our rules for which values count, were refined after results on those cases had been seen, though nothing was fitted to them."}, "values": {"host_band_gap_eV": 5.72, "stable_charges": [1, 0], "transition_levels": [{"charges": "+1/0", "rests_on": "a hydrogen-like model with r²SCAN's band mass", "above_valence_band_eV": 5.69, "below_conduction_band_eV": 0.03, "kind": "shallow donor"}]}}}, "agreement": "The functionals r²SCAN, HSE06 and DD-RSH-CAM agree that this defect can turn positive (a donor level), and that it is stable at a charge of +1 and 0. A level counts here however deep it is, and needn't dope the crystal. The one level that can be compared is (+1/0): r²SCAN, HSE06 and DD-RSH-CAM make it shallow by the same hydrogen-like model, and differ by under 1% of the gap. These results aren't independent: the hybrids start from r²SCAN's structures and spins, or from each other's, and try no other charge, and r²SCAN takes HSE06's band edges.", "formation_energy_from_the_elements_in_mid_gap": {"about": "The guest comes from its element at 0 K, and any atom that it replaces returns to its own, so no compound limits their chemical potentials. The Fermi level is in the middle of HSE06's gap, and each method has its own lowest charge there. The elements have r²SCAN's structures and magnetic orders in each method, but for weak moments and moves worth under 0.05 eV, and any change that r²SCAN found in a larger supercell is added in each. Unless it's noted otherwise, the r²SCAN and rev-vdW-DF2 values are VASP's, shifted by our DFT code's difference from it on single points in r²SCAN. The HSE06 value comes from the same code and supercells as its levels, with no dispersion forces. The rev-vdW-DF2 value comes from single points in VASP on r²SCAN's structures and spins, at each charge within 0.5 eV of the lowest in r²SCAN. HSE06's and rev-vdW-DF2's formation energies haven't been checked against measurements.", "r²SCAN": {"program": "VASP, shifted towards our DFT code", "charge": 1, "energy_eV": -1.78}, "HSE06": {"program": "our DFT code", "charge": 1, "energy_eV": -1.73, "by_charge_with_fermi_level_at_valence_band_top_eV": {"+1": -3.83}}, "rev-vdW-DF2": {"program": "VASP, shifted towards our DFT code", "charge": 1, "energy_eV": -1.72}, "agreement": {"on_the_sign": "they agree", "spread_eV": 0.06, "spread_as_percent_of_the_mean_size": 3}}, "explaining_quantities": {"about": "These are for the first supercell, and the charges that came out stable, except those whose energy is only an estimate. Each functional relaxes from the last one's structure, and stops once it's predicted to gain under 8 meV more (16 in r²SCAN, after its first step), so distances may be a few hundredths of an Å off its own minimum, or still the last one's. One k-point can split bonds that should be equal, by as much as 6% for a soft centre in a narrow gap, and so a splitting of that size doesn't show a real distortion. A guest's move off its site may be false too. Orbitals are Kohn–Sham ones at the supercell's one k-point, which misses the band edges, and count from that functional's own valence-band top with no correction for the cell's charge, so they aren't transition levels. The nearest atoms needn't all be bonded.", "host_band_edges_on_r²SCAN's_structure_with_the_mean_potentials_aligned": {"r²SCAN": {"valence_band_top_eV": 0.0, "conduction_band_bottom_eV": 3.0}, "HSE06": {"valence_band_top_eV": -0.86, "conduction_band_bottom_eV": 3.34}}, "host_static_permittivity_in_r²SCAN_principal_values": [10.1, 10.5, 12.4], "r²SCAN": {"moments_and_shares": "within VASP's atomic spheres", "by_charge": {"+1": {"nearest_atoms_Å": {"O": [1.76, 1.85, 1.86, 2.32]}, "largest_move_of_a_host_atom_Å": 0.26, "the_cell's_moment_μB": 0, "highest_filled_orbital": {"eV": -0.07, "percent_on_the_guest": 0}, "lowest_empty_orbital": {"eV": 3.8, "percent_on_the_guest": 0}}}}, "HSE06": {"moments_and_shares": "Hirshfeld's and Voronoi's, in our DFT code", "by_charge": {"+1": {"nearest_atoms_Å": {"O": [1.74, 1.84, 1.85, 2.31]}, "largest_move_of_a_host_atom_Å": 0.25, "the_cell's_moment_μB": 0, "highest_filled_orbital": {"eV": -0.07, "percent_on_the_guest": 0}, "lowest_empty_orbital": {"eV": 5.02, "percent_on_the_guest": 1}}}}, "DD-RSH-CAM": {"moments_and_shares": "Hirshfeld's and Voronoi's, in our DFT code", "by_charge": {"+1": {"nearest_atoms_Å": {"O": [1.73, 1.84, 1.85, 2.29]}, "largest_move_of_a_host_atom_Å": 0.24, "the_cell's_moment_μB": 0, "highest_filled_orbital": {"eV": -0.08, "percent_on_the_guest": 0}, "lowest_empty_orbital": {"eV": 6.57, "percent_on_the_guest": 1}}}}}, "structure": {"host": {"relaxed_in": "r²SCAN", "relaxed_by": "our DFT code", "cell": {"a": 12.256, "b": 3.04, "c": 5.809, "beta": 103.81}, "sites": [["Ga", "4i", 0.0905, 0, 0.2948], ["Ga", "4i", 0.3413, 0, 0.1856], ["O", "4i", 0.1642, 0, 0.6091], ["O", "4i", 0.1733, 0, 0.0635], ["O", "4i", 0.4963, 0, 0.7562]], "starting_structure": "a measured one from the Crystallography Open Database"}, "defect_in_r²SCAN": {"supercell_vectors_Å": [[7.517, 1.52, -5.638], [-6.128, 7.599, -0.002], [4.74, 7.599, 5.643]], "the_16_nearest_atoms_from_the_guest_by_charge_Å": {"+1": [["O", 1.63, 0.04, -0.66], ["O", -1.05, -1.46, 0.45], ["O", -1.05, 1.47, 0.45], ["O", 0.57, 0.01, 2.25], ["Ga", -1.5, 0.01, 1.78], ["Ga", 2.12, 0.03, 1.16], ["Ga", -1.56, -1.55, -1.35], ["Ga", -1.56, 1.57, -1.35], ["O", -0.11, -1.47, -2.53], ["O", -0.11, 1.52, -2.53], ["O", -2.48, 0.01, -1.6], ["Ga", 1.83, -1.5, -1.89], ["Ga", 1.83, 1.56, -1.9], ["O", 1.42, -2.99, -0.72], ["O", 1.44, 3.06, -0.73], ["O", -3.33, 0.01, 1.32]]}}}, "notes": {"on all the methods": ["Charges from +1 to −1 were calculated, in a supercell of 80 atoms whose images lie 9.5 Å apart. There, at one mean-value k-point, away from Γ, VASP relaxed 32 defect structures with PBEsol, and then, with r²SCAN, the best at each charge that the defect held. A relaxation stops, often at its first step in the second functional, once it is predicted to gain under 4 meV more in the first or 8 meV in the second (16 after its first step), and that gain is counted. One that runs out of steps may have up to 50 meV left. The size correction (after Kumagai and Oba) uses a static permittivity of 10.1 to 12.5 by axis. Of the structures in PBEsol, 12 began from random places, at a charge of +1. Where PBEsol left other forms near the best there, the lowest few were relaxed in r²SCAN too. That stage found no clearly lower state that is counted. Since the first supercell's size can decide between close structures, two more of them, at a charge of +1, were relaxed in r²SCAN in a larger one too. No clearly lower state came of that.", "Only its likeliest places and some random ones were calculated, so a lower one may have been missed.", "A guest that takes a host atom's site, and leaves that atom between the others, can count as this defect too, but the search often misses such forms. The values aren't compared with those of the two as separate defects, which may cost less.", "Only the nearest neighbours are listed, so longer bonds may be left out.", "Every value leaves out spin–orbit coupling, which in r²SCAN hardly changes the host's gap.", "The host was relaxed with its symmetry kept. On a coarser k-mesh that both codes took, VASP's gap with the supercell's PAW files differs from our DFT code's in HSE06 by −0.022 eV (−0.5%), and in DD-RSH-CAM by −0.020 eV (−0.4%).", "DD-RSH-CAM's share of exact exchange comes from the electronic permittivity in r²SCAN, and wasn't made self-consistent. Fitted to the screening in the random-phase approximation on r²SCAN's bands, its inverse range is 1.48 Å⁻¹.", "The search can still miss a lower structure. In 91 settled defects of a random sample, twelve further random starting structures at each charge that they held lowered the least energy at some Fermi level by over 0.1 eV in 11, in r²SCAN's first supercell. The median of those falls was 0.4 eV (17% of the gap), and the largest 1.9 eV. Counting unstable charges too, 27 of 424 states fell by over 0.1 eV. This record's values include no such further random structures.", "To scale any error here, 0.1 eV is 2.4% of this crystal's gap in HSE06. The tests and other runs of ours that the methods' notes cite mostly used earlier builds of the programs."], "on r²SCAN": ["Aligned by the mean electrostatic potential, HSE06's valence-band top lies 0.86 eV below r²SCAN's, and its conduction-band bottom 0.34 eV above r²SCAN's, whose gap is 3.00 eV with the supercell's settings. Unless it is said below, a deep level stays put while those edges move, so its depth changes by that edge's shift.", "With r²SCAN, VASP also relaxed the states that are stable or nearly so in a larger supercell, of 160 atoms whose images lie 12.2 Å apart, and corrected them likewise. That changed their energies by +0.03 eV at +1. The results include those changes, while the structures are the first cell's. Any other charge takes the change of the nearest one that was repeated. Counting from the valence-band top, the first cell alone gave (+1/0) shallow, about 0.03 eV from the conduction-band bottom by a hydrogen-like model.", "The level (+1/0) is shallow: no deeper state of its electron was found by a search that began in PBEsol, and a hydrogen-like model with a calculated band mass of 0.26 free-electron masses binds it by roughly 0.03 eV.", "At a charge of +1, it has 3 O at 1.76 to 1.86 Å.", "HSE06 often makes so wide a gap too narrow, by a few tenths of an eV or, in the widest, by over 2 eV, so levels may lie further from one edge or both than is given, and one just inside the true gap may be missed. The edges' error also passes into the formation energies of charged states, and of those with a shallow or localised carrier.", "The formation energies count from the elements at 0 K, and not from a real growth, since a compound that limits that is held out so that predictions can be checked on it. So they don't tell how readily the defect forms, and may be below zero."], "on HSE06": ["Our DFT code then relaxed the perfect cell and two of the defect's structures in HSE06, on the same lattice. The perfect cell's atoms moved by up to 0.01 Å, which gained 0.03 eV, and the defect's structures were given the same moves beforehand. The valence-band top and the gap of 4.21 eV are HSE06's by our DFT code for the crystal's own cell, whose atoms were relaxed likewise, but on a k-mesh and with its symmetry kept. That widened the gap by 0.01 eV.", "At each structure's end our DFT code searched for a lower electronic state, with the net spin free. The atoms were held in that search, so it can miss a state that is lower only once they have moved. For the states that count it found none more than 0.03 eV lower.", "With r²SCAN, VASP also relaxed the states that are stable or nearly so in a larger supercell, of 160 atoms whose images lie 12.2 Å apart, and corrected them likewise. That changed their energies by +0.03 eV at +1. HSE06 wasn't run in that cell, and its energies at those charges are given the same changes. Any other charge takes the change of the nearest one that was repeated.", "As the Fermi level rises through the gap, the defect's charge goes from +1 to 0. (+1/0) is shallow: no deeper state of its electron was found, and a hydrogen-like model with a calculated band mass of 0.26 free-electron masses binds it by roughly 0.03 eV. No negative state was found to be stable in the gap.", "Counting from the valence-band top, the study from r²SCAN's energies, in HSE06's gap of 4.20 eV on r²SCAN's structure, has (+1/0) shallow, about 0.03 eV from the conduction-band bottom by a hydrogen-like model.", "At a charge of +1, it has 3 O at 1.74 to 1.85 Å.", "In HSE06 some of the charge is in a band at a charge of 0, so that state is left out.", "The defect's own relaxation in HSE06 gained 0.03 eV at +1.", "These further numbers aren't settled. A state at a charge of 0 isn't counted, since some of the charge is in a band. If it is counted, then by HSE06's own states, at +1 and 0, (+1/0) lies 0.53 eV inside the conduction band. The energy of so spread an electron depends on the cell. At its one k-point, the perfect crystal's lowest empty level lies 0.87 eV above the conduction-band bottom, and the electron gains up to 0.16 eV by exchange with itself.", "A shallow level's depth isn't the hybrid's own, since the model takes the mass and permittivity that the study in r²SCAN used. HSE06 often makes so wide a gap too narrow, by a few tenths of an eV or, in the widest, by over 2 eV, so levels may lie further from one edge or both than is given, and one just inside the true gap may be missed."], "on DD-RSH-CAM": ["Our DFT code then relaxed the perfect cell and two of the defect's structures in DD-RSH-CAM, on the same lattice. The perfect cell's atoms moved by up to 0.06 Å, which gained 0.16 eV, and the defect's structures were given the same moves beforehand. The valence-band top and the gap of 5.72 eV are DD-RSH-CAM's by our DFT code for the crystal's own cell, whose atoms were relaxed likewise, but on a k-mesh and with its symmetry kept. That widened the gap by 0.04 eV. DD-RSH-CAM's share of exact exchange falls from 100% at short range to 26% at long range, which is the inverse of the crystal's electronic permittivity, and is half way between at 0.3 Å.", "At each structure's end our DFT code searched for a lower electronic state, with the net spin free. The atoms were held in that search, so it can miss a state that is lower only once they have moved. For the states that count it found none more than 0.03 eV lower.", "With r²SCAN, VASP also relaxed the states that are stable or nearly so in a larger supercell, of 160 atoms whose images lie 12.2 Å apart, and corrected them likewise. That changed their energies by +0.03 eV at +1. DD-RSH-CAM wasn't run in that cell, and its energies at those charges are given the same changes. Any other charge takes the change of the nearest one that was repeated.", "As the Fermi level rises through the gap, the defect's charge goes from +1 to 0. (+1/0) is shallow: no deeper state of its electron was found, and a hydrogen-like model with a calculated band mass of 0.26 free-electron masses binds it by roughly 0.03 eV. No negative state was found to be stable in the gap.", "Counting from the valence-band top, the study from r²SCAN's energies, in HSE06's gap of 4.2 eV, has (+1/0) shallow, about 0.03 eV from the conduction-band bottom by a hydrogen-like model.", "At a charge of +1, it has 3 O at 1.73 to 1.85 Å.", "In DD-RSH-CAM some of the charge is in a band at a charge of 0, so that state is left out.", "The defect's own relaxation in DD-RSH-CAM gained 0.09 eV at +1.", "These further numbers aren't settled. A state at a charge of 0 isn't counted, since some of the charge is in a band. If it is counted, then by DD-RSH-CAM's own states, at +1 and 0, (+1/0) lies 0.19 eV inside the conduction band. The energy of so spread an electron depends on the cell. At its one k-point, the perfect crystal's lowest empty level lies 0.91 eV above the conduction-band bottom, and the electron gains up to 0.50 eV by exchange with itself.", "A shallow level's depth isn't the hybrid's own, since the model takes the mass and permittivity that the study in r²SCAN used. In our tests on oxides of Zn, Cd or main-group metals, DD-RSH-CAM's gap was usually wider than the measured one, in nine of them by 0.7 eV on average. So this gap may be too wide, and levels may lie nearer one edge or both than is given."]}, "run_times": ["HSE06 single point, with a search for lower states, in our DFT code (80 atoms): 12 s on one H200.", "HSE06 relaxation, with a search for lower states, in our DFT code, 3 runs (80 to 81 atoms): 11 to 18 s each on one H200.", "HSE06 band edges of the host in our DFT code (10 atoms): 18 s on 16 vCPUs (AMD EPYC).", "HSE06 relaxation of the host's own cell in our DFT code (10 atoms): 97 s on 8 vCPUs (Intel Xeon).", "HSE06 band edges of the host in our DFT code (10 atoms): 29 s on 8 vCPUs (AMD EPYC).", "DD-RSH-CAM single point, with a search for lower states, in our DFT code (80 atoms): 18 s on one H200.", "DD-RSH-CAM relaxation, with a search for lower states, in our DFT code, 2 runs (80 to 81 atoms): 14 to 33 s each on one H200.", "DD-RSH-CAM band edges of the host in our DFT code (10 atoms): 24 s on 16 vCPUs (AMD EPYC).", "DD-RSH-CAM relaxation of the host's own cell in our DFT code (10 atoms): 240 s on 8 vCPUs (Intel Xeon).", "DD-RSH-CAM band edges of the host in our DFT code (10 atoms): 210 s on 8 vCPUs (Intel Xeon).", "DD-RSH-CAM relaxation, with a search for lower states, in our DFT code (81 atoms): 26 s on one H100.", "HSE06 single point of a reference in our DFT code (1 atoms): 10 s on 8 vCPUs (AMD EPYC).", "r²SCAN single point, with a search for lower states, in our DFT code, 2 runs (80 to 81 atoms): 43 to 61 s each on 8 vCPUs (AMD EPYC, Intel Xeon).", "r²SCAN single point of a reference in our DFT code (1 atoms): 3 s on 8 vCPUs (AMD EPYC)."]}